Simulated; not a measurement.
{"step": "MoHCp(CO)3* + O* → MoH(CO)3* + cyclo[CH(O)CHCHCHCH]*", "abbreviations": {"Cp": "cyclopentadienyl, C5H5"}, "face": "Mo(110)", "about": "Part of a network of reactions for the thermal atomic layer deposition of Mo on itself. The slab was cut from the crystal at rev-vdW-DF2's lattice (a = 3.149 Å), and is 6.7 Å thick, with its lowest 50% of atoms held. In rev-vdW-DF2's tests of this slab with Cl, CO and an adatom, a finer k-mesh than the energies' moved an energy of adsorption by up to 0.03 eV (1.5%), a wider cell (where the site was the same) by 0.02 eV (0.8%), and more held layers by 0.02 eV (0.9%), where the percentages are of those energies' mean size. ", "method": "Plane-wave PAW DFT in our DFT code. rev-vdW-DF2 made the structures and vibrations, from starts that learned potentials proposed, and r²SCAN+rVV10, optB88-vdW and RPBE are single points on those structures. optB88-vdW is close kin to rev-vdW-DF2, so their agreement shows little. RPBE has no dispersion, so it binds large fragments too weakly, to the slab and to each other. A star marks what is adsorbed. Energies are electronic, with no zero-point energy unless they say so. PET-MAD ran with D3 dispersion. The slab is Mo100, with its lowest 50 atoms held, in a cell of 1.75 nm² by 25 Å, with a dipole correction. Its k-mesh is 2×2 shifted for structures and 3×3 for energies, which are extrapolated from a Gaussian smearing of 0.2 eV. Each energy had a search for lower electronic states. rev-vdW-DF2's also tested for a magnet, and the other methods have spin only where it found one. In a bond or a structure the slab's atoms are marked (s) and the layer's (l), and z is from the slab's highest atom under the layer alone. Atoms count as bonded within 1.22 times the sum of their covalent radii plus 0.1 Å, and hollows of different stacking aren't told apart. Wavenumbers are with the slab held still, so by the reduced mass the stretch of a bond to one of its atoms is too low, by up to about half where that atom is much the lighter. The layer is held still too, so the stretch of a heavy atom's bond to one of its light atoms can be several times too low. The layer's copies are spectators, and whatever the equation names is added to them. Every structure has that same count, which stay whole on the slab but are arranged anew, and its energy is taken against the layer alone, as its own search arranged it, which needn't be the lowest way. What is added can squeeze the spectators into the rest of a small cell, which can cost more than on a wide face at this coverage. Only a metal atom that is added, bare or in a complex, may bond to spectators, and not if one of its ligands is their like. Any other bond to one counts as another species, and so as another step. Whether such a layer would form, or last at a process's temperature, isn't tested here. Each reactant and product is at its lowest found, in a cell of its own with the whole layer. But MoHCp(CO)3* was sought by landing the free molecule, so a lower form may lie behind a barrier. A path may pass through such a form, and the values still count from the given one.", "the_layer_alone_in_rev-vdW-DF2": {"copies_by_their_bonds": {"O to 3 Mo": 16, "O to 4 Mo": 4}}, "search": "The learned potential PET-MAD began 32 scans, tried tops in 48 further arrangements of the spectators, and refined the lowest. Another search began from a low pose of MoHCp(CO)3* that DFT had relaxed. DFT tried only the lowest few paths, and a lower one may exist. Moves between sites, of the spectators too, are taken to be faster than the step.", "known_errors": ["Against 15 barriers of small molecules on Ru, Rh, Ir and NiAl, derived from measurements (three are those of functionals that match molecular beams, one of them RPBE), the mean absolute error was 0.41 eV (46% of the mean size) in rev-vdW-DF2, 0.50 (55%) in r²SCAN+rVV10, 0.35 (39%) in optB88-vdW and 0.16 (18%) in RPBE. On average rev-vdW-DF2 put the 7 from the gas 0.56 eV (77%) too low, the 5 splittings on the surface 0.29 eV (31%) too low and the 3 recombinations 0.28 eV (22%) too high. In rev-vdW-DF2, 29 differences between them of over 0.2 eV (0.87 on average) were 58% off, and 86% had the right sign. So rev-vdW-DF2 missed our pass mark (0.2 eV and 25%, with differences under 50% off and 85% right in sign). RPBE met it. Trends between faces are barely tested. No measured case had a halogen, a precursor or a large ligand, or was on Mo or a silicide.", "In all 26 whole reactions that were checked against tabulated enthalpies (of metal halides, carbonyls and RuO₄), all four methods put the way from the gaseous precursor to the film too far uphill, by a mean 1.6 to 1.9 eV a molecule (47% to 57% of the mean size). Their spread doesn't show this error, and how it's shared among the steps is unknown.", "That check is of clean faces. Among spectators only two values were checked, water's binding among O on Ru and CO's barrier to burning among O on Rh (with 0.44 of a layer, against the measured 0.5), and the mean absolute error was 0.18 eV (20% of the mean size) in rev-vdW-DF2, 0.33 (37%) in r²SCAN+rVV10, 0.18 (21%) in optB88-vdW and 0.27 (30%) in RPBE. These are too few for a pass.", "A lower arrangement may exist. A fragment that is no step's reactant has seldom had such a start.", "Of 161 random states and tops on covered faces, a search twice as long from another seed found one lower by over 0.1 eV for 29 (18%), by 1.12 eV at most, and only a higher one for 25. It found one for 1 of the 2 that had none.", "In 14 random cases with no spin in the narrower cells, VASP's r²SCAN+rVV10 gave the saddles' heights over their two ends within 0.008 eV of this program's on average (1.0% of their mean size), and 0.04 eV at worst."], "outcome": "On the lowest proposed path DFT couldn't converge this step's saddle, so the barrier is only an estimate, which may be too high or too low. The top is no stationary point: DFT relaxed it with its reacting coordinates held where PET-MAD's path was highest, and with springs on any other bond within the adsorbate that was about to part. Its distances from the slab were held too, as a first relaxation slid away from that point or was otherwise unsound. ", "in_rev-vdW-DF2": {"apart": {"MoHCp(CO)3*": "Mo to 4 Mo; C to 3 Mo; O to 2 Mo; C to 1 Mo; H to 3 Mo", "O*": "O to 3 Mo"}, "at_the_top": {"bonds_to_the_slab_Å": {"Mo1–Mo(s)": [2.76, 2.93, 3.06, 3.15], "C12–Mo(s)": [2.27, 2.68], "O13–Mo(s)": [2.38, 2.48], "H18–Mo(s)": [1.88, 2.05], "O19–Mo(s)": [2.04, 2.09, 2.25]}, "own_bonds_Å": {"C2–C4": 1.49, "C4–C6": 1.48, "C6–C8": 1.35, "Mo1–C10": 2.5, "C2–C10": 1.38, "C8–C10": 1.48, "Mo1–C12": 1.97, "C12–O13": 1.23, "Mo1–C14": 2.0, "C14–O15": 1.15, "Mo1–C16": 2.1, "C16–O17": 1.15, "Mo1–H18": 2.04}, "bader_charge_e": -1.18, "bader_charges_e": {"Mo1": 1.02, "C2": -0.05, "C4": 0.16, "C6": 0.01, "C8": -0.0, "C10": -0.15, "C12": 0.37, "O13": -1.13, "C14": 0.86, "O15": -1.07, "C16": 0.84, "O17": -1.07, "O19": -0.94}, "work_function_eV": {"the_layer_alone": 6.07, "with_it": 5.54}, "wavenumbers_cm-1": "450i 38i 50 66 74 85 90 100 103 128 132 157 166 179 226 268 337 359 387 402 428 432 454 471 480 502 533 542 583 661 721 751 779 791 841 907 911 927 982 995 1051 1059 1095 1225 1246 1318 1327 1406 1498 1534 1976 2002 2972 3037 3127 3150 3155", "to_the_nearest_spectators_Å": ["C12–O(l) 2.58", "O19–O(l) 2.67", "O13–O(l) 2.71"]}}, "notes": ["Some of the clean face's values are from a cell of another width.", "The clean face's top is no saddle."], "doubts": ["Some of these results are doubtful; see the notes after them."], "notes_on_the_results": {"doubts": ["On PET-MAD 11 of 56 starts of MoHCp(CO)3* broke up, so it may split where it reaches the slab, as most of those starts put it in a ready hole in the layer. Its state is only the lowest that stayed whole.", "In rev-vdW-DF2 1 of 4 starts of MoHCp(CO)3* on the clean face didn't stay as they were. The lowest of those became MoCp(CO)3* + H*, 1.11 eV below the given state, which may be short-lived.", "On PET-MAD 49 of 112 starts of MoHCp(CO)3* on the clean face broke up, so it may split as it lands. Its state is only the lowest that stayed whole."]}, "run_times": ["a search for a fragment's layers with the learned potential PET-MAD (137 atoms): 3,365 s on 16 vCPUs (AMD EPYC).", "anneals by molecular dynamics, and relaxations with a learned potential, and not DFT (120 atoms): 127 s on one shared H100.", "relaxations with a learned potential, and not DFT (120 atoms): 2 s on one shared H100.", "rev-vdW-DF2 relaxation of a slab in our DFT code, 4 runs (120 atoms): 97 to 181 s each on 16 vCPUs (AMD EPYC).", "rev-vdW-DF2 single point on a slab in our DFT code, with a search for lower electronic states, 3 runs (120 atoms): 42 to 709 s each on 16 vCPUs (AMD EPYC).", "a search for a fragment's poses with the learned potential PET-MAD (118 atoms): 1,747 s on 16 vCPUs (AMD EPYC).", "a search for a step's saddles with the learned potential PET-MAD, 3 runs (119 to 139 atoms): 3,917 to 5,147 s each on 16 vCPUs (AMD EPYC, Intel Xeon).", "a search for a fragment's poses among spectators with the learned potential PET-MAD (138 atoms): 1,302 s on 16 vCPUs (AMD EPYC).", "rev-vdW-DF2 search for a saddle and its ends in our DFT code, with the learned potential PET-MAD choosing the steps, 3 runs (139 atoms): 5,035 to 11,164 s each on 16 vCPUs (AMD EPYC, Intel Xeon).", "r²SCAN+rVV10 single point on a slab in our DFT code, with a search for lower electronic states, 2 runs (120 to 139 atoms): 326 to 1,249 s each on 16 vCPUs (AMD EPYC, Intel Xeon).", "optB88-vdW single point on a slab in our DFT code, with a search for lower electronic states, 2 runs (120 to 139 atoms): 104 to 381 s each on 16 vCPUs (AMD EPYC, Intel Xeon).", "RPBE single point on a slab in our DFT code, with a search for lower electronic states, 2 runs (120 to 139 atoms): 114 to 189 s each on 16 vCPUs (AMD EPYC, Intel Xeon).", "rev-vdW-DF2 relaxation of a held top in our DFT code, with the learned potential PET-MAD choosing the steps (139 atoms): 263 s on 16 vCPUs (Intel Xeon).", "a run of our DFT code that needed more memory (139 atoms): 344 s on 16 vCPUs (AMD EPYC).", "rev-vdW-DF2 single point on a slab in our DFT code, with a search for lower electronic states (139 atoms): 418 s on 32 vCPUs (Intel Xeon).", "rev-vdW-DF2 force constants of an adsorbate by finite differences in our DFT code, 4 runs (139 atoms): 1,196 to 2,336 s each on 16 vCPUs (Intel Xeon)."]}